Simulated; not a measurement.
{"formula": "C16H20Mo6N6NiO22", "space_group": "P-1", "property": "magnetic ground state among collinear orders", "method": {"name": "r²SCAN+rVV10", "program": "dft", "known_error": "On insulators without a U in our tests, it told rightly whether a magnet has a net moment or is an antiferromagnet in 124 of 135, missed measured ordered moments by 0.4 μB on average, and gave an order to 9 of 22 that really have none. Its competing phases and elements may have used any of our builds. Put on one zero, their energies agreed within 0.13 meV per atom in nine of ten, but about one magnetic run in fifty ended in another state."}, "notes": ["The moments are spins alone, and a site's is that within a sphere whose radius is about 0.4 of its atom's shortest bond.", "A label such as O2 counts that element's sites, in the structure's order.", "Without a U, the gap in r²SCAN+rVV10 of a compound with moments on an open d shell can be several times too narrow."], "caution": "Some of these results are doubtful; see the notes after them.", "values": {"magnetic_order": "ferromagnetic", "kind_of_order_is_decided_in_this_method": false, "net_moment_μB_per_formula_unit": 2.0, "magnetisation_T": 0.032, "site_moments_μB": {"Ni": 1.66, "O2": 0.04, "N1": 0.04}}, "structure": {"cell": {"a": 7.587, "b": 9.98, "c": 10.131, "alpha": 106.48, "beta": 92.34, "gamma": 99.36}, "sites": [["Ni", "1a", 0, 0, 0], ["Mo", "2i", -0.0041, 0.0952, 0.3793], ["Mo", "2i", 0.3049, 0.1949, 0.6426], ["Mo", "2i", 0.5059, 0.9257, 0.6427], ["C", "2i", 0.1597, 0.725, 0.8866], ["C", "2i", 0.1673, 0.6089, 0.3016], ["C", "2i", 0.1832, 0.6451, 0.0681], ["C", "2i", 0.2189, 0.6181, 0.9302], ["C", "2i", 0.2143, 0.5388, 0.3927], ["C", "2i", 0.2225, 0.5723, 0.1677], ["C", "2i", 0.3217, 0.4628, 0.1305], ["C", "2i", 0.368, 0.3984, 0.2266], ["O", "2i", -0.0013, 0.7279, 0.5901], ["O", "2i", 0.0077, 0.0325, 0.2014], ["O", "2i", 0.047, 0.1256, 0.5974], ["O", "2i", 0.2541, 0.9598, 0.6194], ["O", "2i", 0.2578, 0.088, 0.4086], ["O", "2i", 0.2603, 0.1055, 0.0199], ["O", "2i", 0.3181, 0.2372, 0.8203], ["O", "2i", 0.3338, 0.3545, 0.6057], ["O", "2i", 0.4251, 0.7515, 0.6283], ["O", "2i", 0.451, 0.9935, 0.1829], ["O", "2i", 0.4805, 0.8732, 0.4055], ["N", "2i", 0.0912, 0.8121, 0.9895], ["N", "2i", 0.1049, 0.7616, 0.0979], ["N", "2i", 0.3147, 0.438, 0.3542], ["H", "2i", 0.0662, 0.816, 0.1896], ["H", "2i", 0.0893, 0.6918, 0.3369], ["H", "2i", 0.1622, 0.742, 0.7863], ["H", "2i", 0.1757, 0.5616, 0.4968], ["H", "2i", 0.2762, 0.5314, 0.8689], ["H", "2i", 0.2999, 0.1364, 0.9407], ["H", "2i", 0.3471, 0.0547, 0.0483], ["H", "2i", 0.3485, 0.3896, 0.4261], ["H", "2i", 0.3625, 0.4263, 0.0272], ["H", "2i", 0.4475, 0.3158, 0.2063]], "relaxed_in": "r²SCAN+rVV10", "starting_structure": "a measured one from the Crystallography Open Database"}, "ground_state": {"method": "r²SCAN+rVV10", "program": "dft", "energy_above_hull_meV_per_atom": 152}, "notes_on_the_results": {"notes": ["The magnetic order is undecided, since the lowest states are too close to rank with confidence. One of them has opposed spins and no net moment, and the values are for another. The spins lie 7.6 Å or more apart and hardly couple, so they would be paramagnetic at all but the lowest temperatures.", "This is the lowest state found from nine collinear starts. With the full k-points, and relaxed only where that promised a gain, the best other state, in which the share of Ni–Ni pairs that are opposed is all at 7.59 Å, all at 9.98 Å and none at 10.13 Å, lies within 0.1 meV per Ni of it.", "Removing the spin costs 1.9 eV with no atom moved, so that wasn't relaxed."]}}